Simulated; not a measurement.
{"material": "amorphous Sb₃₁Ge₁₁S₃₃Se₂₅", "family": "selector and phase-change alloys", "design": {"base": "S", "second": "Sb", "second_percent": 31, "third": "Ge", "third_percent": 11, "fourth": "Se", "fourth_percent": 25}, "nominal_atomic_percent": {"Ge": 11.0, "S": 33.0, "Sb": 31.0, "Se": 25.0}, "method": "One cell of this glass, which learned potentials quenched from the melt and DFT then relaxed. One cell's values scatter about the glass's. The melts were cooled under a load, which was chosen to bring six trial glasses near their measured densities. So fast a quench leaves more disorder than a real glass has, and the composition may really crystallise or unmix. VASP then calculated the cells in r²SCAN+rVV10 at one k-point, without spin. A cell counts as relaxed if no force is over 0.15 eV/Å. A learned potential proposes how the ions follow a strain or a field, and directions in which it slides are pinned. That can leave one cell's modulus a fifth too high. The moduli are Voigt's averages, an upper bound. Neighbours are counted within 0.4 Å of the sum of their covalent radii but not across four-membered rings, and their means are over the atoms. The mean bond length averages each kind of bond's median. The formation energy is from the elements' crystals and molecules, whose runs had their own cutoff and k-meshes, with no correction. The electrons' responses are plain r²SCAN's. The spectrum is of independent electrons on a finer mesh, with the empty bands raised by HSE06's shift. Tauc's line is fitted where α is 100,000 to 400,000 per cm. The index is at 1550 nm, from that spectrum alone. The index leaves out the defects' absorption, below the Tauc gap or under 0.25 eV in r²SCAN. A nearly gapless cell's index can be a fifth from the others'.", "check_against_measurements": {"summary": "Against measurements on chalcogenide films and glasses, this method's mean error, and its root-mean-square error in a change, were: density 3% low and 4% (32 cases, and 1 with no value); Young's modulus 14% low and 20% (32 cases); index 7% high and 11% (18 cases); dielectric constant κ 4% high and 24% (8 cases, and 2 with no value); Tauc gap 22% low and 29% (27 cases). Over amorphous materials of all sorts, they were 1% high and 2% for 50 bond lengths, and 1% high and 13% for 53 coordination numbers. Between like materials the Tauc gap did no better than predicting no change. There were too few cases to judge dielectric constant κ. No formation energy or thermal conductivity was compared.", "properties": {"density": {"bar": "met", "least_change_taken_as_resolved": "10%"}, "Young's modulus": {"bar": "missed, with an error in a change of 20%, against a bar of 13% and 44% for predicting no change", "least_change_taken_as_resolved": "22%"}, "refractive index": {"bar": "missed, with an error in a change of 11%, against a bar of 3.5% and 22% for predicting no change", "least_change_taken_as_resolved": "13%"}, "mean bond length": {"bar": "missed, with an error in a change of 2.7% among films, against a bar of 2% and 22% for predicting no change", "least_change_taken_as_resolved": "4%"}, "mean coordination number": {"bar": "missed, with an error in a change of 13% (15% among films), against a bar of 10% and 69% for predicting no change", "least_change_taken_as_resolved": "17%"}}, "failed": {"Tauc gap, between like materials": "an error in a change of 29%, against a bar of 9% and 24% for predicting no change"}}, "atoms_in_the_cell": {"Ge": 11, "S": 34, "Sb": 32, "Se": 26}, "density_g_per_cm3": 4.287, "youngs_modulus_gpa": 18.424, "mean_coordination": 2.544, "mean_bond_length_angstrom": 2.496, "formation_energy_ev_per_atom": -0.196, "bulk_modulus_gpa": 15.035, "shear_modulus_gpa": 7.109, "failures": [], "structure_from_the_learned_potential": {"cubic_cell_side_angstrom": 14.417, "positions_angstrom": {"Ge": [[3.44, 11.707, 0.627], [0.518, 11.903, 6.663], [8.579, 0.105, 7.468], [0.547, 4.192, 5.756], [10.177, 7.087, 8.33], [11.592, 5.425, 5.533], [9.066, 5.779, 0.206], [12.885, 13.42, 11.553], [9.033, 3.772, 7.629], [2.803, 10.832, 6.44], [2.897, 5.032, 3.02]], "S": [[5.472, 2.828, 12.179], [0.732, 7.843, 13.526], [3.713, 13.548, 1.833], [7.392, 10.329, 3.226], [2.504, 1.072, 13.412], [5.44, 6.014, 10.524], [4.972, 5.768, 2.773], [3.702, 9.032, 11.393], [6.903, 9.615, 6.586], [9.827, 11.235, 5.94], [12.341, 8.364, 3.016], [8.121, 5.478, 12.612], [12.486, 8.392, 11.89], [14.062, 0.746, 10.852], [9.07, 5.378, 9.245], [5.971, 13.765, 13.304], [1.437, 6.581, 2.286], [8.043, 7.712, 0.737], [12.419, 13.939, 13.69], [2.618, 12.058, 13.039], [6.978, 9.204, 11.812], [0.806, 9.029, 9.42], [13.75, 11.352, 11.701], [5.397, 3.107, 8.045], [13.734, 6.075, 5.705], [3.105, 1.515, 5.054], [10.8, 4.951, 3.516], [0.285, 12.716, 8.695], [12.394, 6.891, 8.83], [3.918, 11.312, 8.353], [8.897, 1.873, 8.934], [2.497, 3.147, 1.884], [13.736, 11.829, 3.264], [0.684, 3.076, 7.683]], "Sb": [[6.815, 8.292, 4.539], [1.802, 0.911, 7.055], [4.04, 8.928, 4.036], [9.635, 14.305, 0.497], [2.694, 7.839, 0.554], [6.711, 3.919, 6.122], [6.268, 6.767, 13.661], [0.509, 5.381, 13.624], [5.586, 8.395, 9.924], [1.477, 1.313, 3.25], [8.747, 11.588, 0.086], [11.824, 1.46, 9.688], [9.436, 8.668, 11.841], [4.334, 5.319, 8.417], [14.165, 9.561, 4.115], [11.896, 6.087, 11.245], [4.797, 13.614, 7.949], [5.795, 4.357, 0.867], [3.057, 2.772, 11.767], [7.457, 11.63, 5.311], [13.045, 1.927, 13.528], [11.929, 9.481, 0.858], [14.074, 11.482, 0.868], [4.63, 0.9, 0.286], [4.797, 11.152, 12.158], [6.306, 0.668, 11.244], [10.85, 13.344, 6.494], [10.753, 2.843, 12.059], [12.721, 4.654, 2.032], [1.502, 11.226, 10.255], [12.811, 9.441, 9.658], [8.753, 1.562, 3.794]], "Se": [[3.905, 14.345, 10.26], [5.347, 10.409, 0.209], [10.643, 11.478, 1.873], [8.244, 4.141, 1.683], [0.062, 14.032, 5.585], [7.247, 12.887, 8.657], [3.029, 5.042, 13.189], [4.103, 11.498, 4.584], [9.404, 9.12, 9.226], [11.891, 2.277, 1.457], [14.208, 4.915, 11.163], [6.155, 6.397, 6.94], [13.902, 2.769, 4.215], [7.092, 0.925, 5.764], [11.309, 3.511, 6.889], [2.769, 8.476, 6.296], [13.122, 10.394, 6.375], [7.505, 0.026, 2.139], [10.883, 0.177, 4.229], [11.425, 6.016, 0.02], [10.134, 11.123, 12.346], [2.724, 5.052, 5.379], [10.93, 13.501, 10.239], [1.875, 10.178, 1.701], [8.787, 1.372, 12.903], [10.164, 7.278, 5.994]]}}, "structure_relaxed_by_dft": {"cubic_cell_side_angstrom": 14.48, "positions_angstrom": {"Ge": [[3.594, 11.651, 0.492], [0.705, 12.119, 6.854], [8.717, 0.107, 7.556], [0.491, 4.305, 5.686], [10.179, 7.04, 8.353], [11.572, 5.429, 5.484], [8.995, 5.763, 0.088], [12.946, 13.454, 11.674], [9.067, 3.757, 7.644], [2.838, 10.848, 6.715], [2.784, 5.324, 2.904]], "S": [[5.433, 2.712, 12.411], [0.659, 7.844, 13.327], [3.86, 13.209, 2.015], [7.199, 10.377, 3.228], [2.477, 1.099, 14.076], [5.325, 5.94, 10.506], [4.885, 5.975, 2.54], [3.655, 9.108, 11.326], [6.874, 9.651, 6.605], [9.791, 11.274, 5.935], [12.764, 8.717, 2.875], [8.048, 5.428, 12.559], [12.408, 8.447, 11.921], [14.156, 0.738, 11.083], [9.097, 5.313, 9.29], [6.219, 13.535, 13.275], [1.33, 6.819, 2.078], [7.888, 7.665, 0.604], [12.438, 13.917, 13.83], [2.795, 12.26, 13.016], [6.883, 9.051, 11.795], [0.676, 9.04, 9.433], [13.705, 11.374, 11.805], [5.454, 3.048, 8.035], [13.695, 6.155, 5.726], [3.619, 1.834, 4.987], [11.001, 5.1, 3.375], [0.394, 12.929, 8.868], [12.357, 6.88, 8.853], [4.06, 11.388, 8.531], [9.049, 1.881, 8.984], [2.076, 3.573, 1.811], [13.967, 12.284, 2.981], [0.89, 3.176, 7.586]], "Sb": [[6.676, 8.325, 4.554], [2.232, 1.157, 6.914], [3.785, 8.784, 4.284], [9.679, 14.257, 0.599], [2.657, 7.86, 0.247], [6.761, 3.928, 6.137], [6.166, 6.665, 13.587], [0.388, 5.399, 13.712], [5.449, 8.344, 9.882], [2.404, 1.331, 2.906], [8.657, 11.621, 0.089], [12.018, 1.558, 9.834], [9.357, 8.709, 11.822], [4.276, 5.222, 8.39], [14.451, 10.104, 3.99], [11.543, 6.112, 11.676], [4.922, 13.667, 8.078], [5.703, 4.278, 0.831], [3.026, 2.495, 12.151], [7.389, 11.665, 5.31], [13.116, 1.86, 13.754], [12.172, 9.754, 0.736], [14.363, 11.774, 0.628], [4.563, 0.9, 0.968], [4.958, 11.37, 12.043], [6.44, 0.582, 11.429], [10.942, 13.288, 6.596], [10.865, 2.836, 12.231], [13.12, 4.251, 2.394], [1.38, 11.183, 10.401], [12.693, 9.277, 9.599], [8.972, 1.515, 3.872]], "Se": [[4.043, 14.323, 10.402], [5.374, 10.256, 14.405], [10.603, 11.44, 1.893], [8.153, 4.088, 1.598], [0.644, 14.112, 5.515], [7.36, 12.971, 8.764], [2.82, 5.071, 12.898], [3.925, 11.37, 4.691], [9.335, 9.087, 9.199], [11.837, 2.15, 1.56], [13.777, 4.77, 11.407], [6.075, 6.365, 6.933], [13.917, 2.706, 4.351], [7.278, 0.961, 5.831], [11.257, 3.445, 6.743], [2.708, 8.49, 6.664], [13.27, 10.854, 6.233], [7.651, 14.374, 2.333], [11.099, 0.163, 4.406], [11.346, 6.086, 14.401], [9.939, 11.217, 12.322], [2.64, 5.281, 5.266], [11.019, 13.684, 10.326], [1.954, 10.166, 1.472], [8.894, 1.394, 13.079], [9.99, 7.132, 5.998]]}}, "run_times": ["melt and quench on a learned NEP in LAMMPS, and an anneal on PET-MAD-S 1.6, 6 runs (97 to 103 atoms): 733 to 1,381 s each on 4 vCPUs (AMD EPYC, Intel Xeon).", "r²SCAN+rVV10 relaxation in VASP, 6 runs (97 to 103 atoms): 1,044 to 3,124 s each on 16 vCPUs (AMD EPYC, Intel Xeon).", "r²SCAN response to a field in VASP, 4 runs (97 to 103 atoms): 1,404 to 3,698 s each on 16 vCPUs (AMD EPYC, Intel Xeon).", "r²SCAN+rVV10 force constants in VASP, 3 runs (97 to 103 atoms): 685 to 744 s each on 16 vCPUs (AMD EPYC).", "r²SCAN+rVV10 elastic constants in VASP, 5 runs (97 to 103 atoms): 622 to 1,628 s each on 16 vCPUs (AMD EPYC, Intel Xeon).", "HSE06 levels in VASP, 4 runs (97 to 103 atoms): 142 to 259 s each on 16 vCPUs (AMD EPYC, Intel Xeon).", "r²SCAN optical spectrum in VASP, 4 runs (97 to 103 atoms): 643 to 1,464 s each on 16 vCPUs (AMD EPYC).", "r²SCAN+rVV10 elastic constants in VASP, with no result: 217 s on 16 vCPUs (AMD EPYC)."]}